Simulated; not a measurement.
{"formula": "C28H29ClCuN3O4", "space_group": "P1", "property": "refractive index and optical absorption", "method": {"name": "r²SCAN+rVV10 by independent particles, moved to HSE06's gap, without excitons, local fields, phonons or spin–orbit coupling", "program": "dft", "known_error": "In our tests on three crystals of molecules or rare-gas atoms the refractive index was 6 to 9% too high, partly because their relaxed cells are denser than the measured ones."}, "notes": ["Local fields, which are strong in a molecule or a molecular ion, would lower the index most along its bonds, and can halve the birefringence, though they hardly changed a carbonate's.", "The onsets rest on HSE06's gap, which is too narrow in such crystals, and leave out excitons, which lower a real edge and so take back much of that error, or reverse it. In our two tests, that gap lay 0.3 and 0.4 eV above the measured edge of absorption.", "Coordinates of k are in the reciprocal axes of the conventional cell.", "The remaining notes are on the crystal's structure and ground state.", "r²SCAN+rVV10 puts Cu's and Ag's filled d levels too high, so such a compound's gap is typically 0.6 to 1.1 eV too narrow, and can close."], "caution": "The crystal's structure or ground state is in some doubt; see the notes after the results.", "values": {"refractive_index_at_long_wavelengths": 1.76, "electronic_permittivity": 3.08, "refractive_index_at_589_nm": 1.8, "refractive_index_at_589_nm_by_polarisation": {"at 28° from a": 1.71, "at 17° from c": 1.82, "at 41° from b": 1.86}, "birefringence_at_long_wavelengths": 0.138, "birefringence_at_589_nm": 0.155, "abbe_number": 24, "onset_of_direct_absorption_at_1_per_μm_eV": 3.6, "onset_above_band_gap_eV": 0.01, "onset_of_direct_absorption_at_10_per_μm_eV": 4.22, "direct_absorption_at_589_nm_per_μm": 0, "efficiency_of_an_ideal_solar_cell_0.5_μm_thick_by_direct_absorption_percent": 0.8}, "structure": {"cell": {"a": 7.536, "b": 8.794, "c": 9.365, "alpha": 81.78, "beta": 87.11, "gamma": 77.89}, "sites": [["N", "1a", -0.0009, -0.0009, 0.0004], ["N", "1a", 0.0286, 0.8546, 0.7475], ["N", "1a", 0.8328, 0.2264, 0.7932], ["H", "1a", 0.0099, 0.4153, 0.7989], ["H", "1a", 0.1179, 0.9685, 0.4882], ["H", "1a", 0.1022, 0.9145, 0.2087], ["H", "1a", 0.129, 0.5422, 0.5688], ["H", "1a", 0.1782, 0.7939, 0.0735], ["H", "1a", 0.1099, 0.7938, 0.4132], ["H", "1a", 0.2339, 0.2432, 0.8848], ["H", "1a", 0.2555, 0.268, 0.6127], ["H", "1a", 0.3062, 0.8107, 0.4962], ["H", "1a", 0.29, 0.1005, 0.105], ["H", "1a", 0.4017, 0.5271, 0.8738], ["H", "1a", 0.4359, 0.6569, 0.129], ["H", "1a", 0.4448, 0.0549, 0.4975], ["H", "1a", 0.4985, 0.4898, 0.6192], ["H", "1a", 0.5272, 0.0886, 0.2456], ["H", "1a", 0.5489, 0.775, 0.9106], ["H", "1a", 0.5844, 0.3607, 0.075], ["H", "1a", 0.6056, 0.813, 0.6475], ["H", "1a", 0.6782, 0.51, 0.2875], ["H", "1a", 0.6778, 0.3064, 0.4625], ["H", "1a", 0.7679, 0.939, 0.4099], ["H", "1a", 0.7495, 0.9658, 0.9388], ["H", "1a", 0.8584, 0.1557, 0.5373], ["H", "1a", 0.8214, 0.1274, 0.1467], ["H", "1a", 0.8466, 0.6476, 0.4301], ["H", "1a", 0.8476, 0.8238, 0.0808], ["H", "1a", 0.8943, 0.5809, 0.9939], ["H", "1a", 0.8926, 0.3481, 0.491], ["H", "1a", 1.0032, 0.2115, 0.0727], ["Cu", "1a", 0.068, 0.066, 0.7744], ["C", "1a", 0.0134, 0.5387, 0.7845], ["C", "1a", 0.0811, 0.608, 0.6575], ["C", "1a", 0.0874, 0.7671, 0.641], ["C", "1a", 0.147, 0.9156, 0.0954], ["C", "1a", 0.1579, 0.8408, 0.5023], ["C", "1a", 0.2918, 0.1427, 0.8301], ["C", "1a", 0.3211, 0.9828, 0.0732], ["C", "1a", 0.3118, 0.1581, 0.6785], ["C", "1a", 0.3734, 1.0006, 0.9147], ["C", "1a", 0.427, 0.0392, 0.6136], ["C", "1a", 0.4665, 0.8853, 0.1726], ["C", "1a", 0.484, 0.8835, 0.847], ["C", "1a", 0.5243, 0.4439, 0.8508], ["C", "1a", 0.5096, 0.7213, 0.1873], ["C", "1a", 0.5152, 0.9046, 0.6977], ["C", "1a", 0.5617, 0.9616, 0.2538], ["C", "1a", 0.5771, 0.4232, 0.7098], ["C", "1a", 0.6263, 0.352, 0.9635], ["C", "1a", 0.6465, 0.6368, 0.2786], ["C", "1a", 0.6971, 0.8771, 0.3466], ["C", "1a", 0.7313, 0.3111, 0.6836], ["C", "1a", 0.7403, 0.7142, 0.3592], ["C", "1a", 0.7811, 0.2454, 0.9306], ["C", "1a", 0.7923, 0.2791, 0.535], ["C", "1a", 0.878, 0.8937, 0.9795], ["C", "1a", 0.9021, 0.1467, 0.0473], ["C", "1a", 0.9482, 0.6302, 0.8925], ["C", "1a", 0.9564, 0.7873, 0.87], ["O", "1a", 0.1641, 0.2286, 0.3202], ["O", "1a", 0.1287, 0.5014, 0.3298], ["O", "1a", 0.2203, 0.3991, 0.1106], ["O", "1a", 0.4226, 0.3447, 0.306], ["Cl", "1a", 0.2335, 0.3685, 0.2669]], "relaxed_in": "r²SCAN+rVV10", "starting_structure": "a measured one from the Crystallography Open Database"}, "ground_state": {"method": "r²SCAN+rVV10", "program": "dft", "energy_above_hull_meV_per_atom": 305, "magnetic_order": "none"}, "notes_on_the_results": {"notes": ["Every transition is moved up by 1.25 eV, which makes the least direct gap 3.60 eV, as in HSE06. That is also its band gap.", "The transition across r²SCAN+rVV10's least direct gap, at the zone-boundary point k = (0.5, 0.5, 0), is weak: its Kane energy 2|p|²/m is 0.07 eV, as a mean over polarisations. The first transition at that point whose mean Kane energy is 1 eV or more lies 2.10 eV higher.", "Some polarisation reaches 1 per μm at 3.60 eV, and at 4.20 eV all of them do, a spread of 0.60 eV. The first polarisation lies at 24° from b and the last at 22° from c, 88° apart. In between, the strongest absorption falls back to 1.4 per μm, at 4.10 eV.", "Up to 11 eV, the mean ε₂, smoothed by 0.1 eV, has peaks of 1.1 at 4.3 eV, 2.2 at 5.7 eV and 5.4 at 6.6 eV.", "The remaining notes are on the crystal's structure and ground state.", "The crystal's relaxation moved far from the starting structure."]}, "run_times": {"this_property": ["HSE06 single point with band energies (66 atoms, 18 k-points, bands at 6 k-points): 41 s on 32 vCPUs (AMD EPYC).", "r²SCAN+rVV10 single point with independent-particle optics (66 atoms, 36 k-points, 254 bands, k·p interpolation between the k-points): 89 s on 16 vCPUs (Intel Xeon).", "r²SCAN+rVV10 single point with independent-particle optics (66 atoms, 36 k-points, 1 k-point for the optics, 84 empty bands): 70 s on 16 vCPUs (AMD EPYC).", "Together these used 64 vCPU-minutes."]}}